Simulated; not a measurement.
{"formula": "In2SnO5", "space_group": "Cmcm", "property": "spin–orbit splittings at the band edges", "method": {"name": "r²SCAN with spin–orbit coupling", "program": "dft", "known_error": "In our tests on 11 semiconductors with no atom heavier than tellurium, r²SCAN's split-off energies were typically 5% under the measured ones (in Carrier and Wei, arXiv:cond-mat/0403409), while its gaps are usually too narrow, and its spin splittings have had only one test against measurement (Sakano et al., arXiv:1205.3005)."}, "notes": ["The bands, and so the gap, were made self-consistent with spin–orbit coupling, with no atom moved.", "The crystal has an inversion, which with time reversal keeps every level twofold, so no band's spins are split.", "Coordinates of k are in the reciprocal axes of the conventional cell.", "The remaining notes are on the crystal's structure and ground state.", "The gap of an oxide of Zn, Cd, In or tetravalent Sn in r²SCAN is often half the real one."], "values": {"r²SCAN_gap_without_the_coupling_eV": 1.99, "r²SCAN_gap_with_the_coupling_eV": 1.99, "valence_top_at": "near k = (0.42, 1, 0)", "conduction_bottom_at": "Γ", "valence_spin_splitting_meV": 0, "valence_spin_splitting_coefficient_α_eV_Å": 0, "conduction_spin_splitting_meV": 0, "conduction_spin_splitting_coefficient_α_eV_Å": 0}, "structure": {"cell": {"a": 4.019, "b": 10.726, "c": 10.5}, "sites": [["Sn", "4c", 0, 0.182, 0.25], ["In", "8f", 0, 0.1379, 0.5668], ["O", "4c", 0, 0.7451, 0.25], ["O", "8f", 0, 0.0503, 0.1158], ["O", "8f", 0, 0.2995, 0.0866]], "relaxed_in": "r²SCAN", "starting_structure": "a guess, made by putting other elements into a known structure and scaling its cell"}, "ground_state": {"method": "r²SCAN", "program": "dft", "energy_above_hull_meV_per_atom": 58, "magnetic_order": "none"}, "notes_on_the_results": {"notes": ["Without the coupling, neither edge is a threefold level that lies clear of the other bands, so no split-off energy is given."]}, "run_times": {"this_property": ["r²SCAN+SOC single point with band energies (16 atoms, 48 k-points, with a search for the band edges over many further k-points): 14 s on 16 vCPUs (AMD EPYC)."]}}